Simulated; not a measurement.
{"formula": "Sr2Pd3SnGe4", "space_group": "P-4m2", "property": "Mössbauer parameters", "of": {"nucleus": "119Sn"}, "method": {"name": "r²SCAN", "program": "dft", "known_error": "In our tests its isomer shifts missed 27 measured ones by 0.12 mm/s on average, and its splittings were typically a quarter off, and too large for tin(II)."}, "notes": ["The parameters are for atoms at rest. Velocities are for the γ ray of 23.87 keV. The splitting has the sign of eQVzz, for the excited level's tabulated quadrupole moment Q of −132 mb (Stone, IAEA, INDC(NDS)-0833, 2021).", "The isomer shift is against CaSnO₃ or SnO₂, from the density at the nucleus by a straight line that is fitted to the measured shifts of 27 sites. How well it ranks similar crystals hasn't been tested.", "Spin–orbit coupling is left out, which can move the gradients at and beside Sn. In our tests it moved some heavy elements' by next to nothing, and Bi's in Bi₂Se₃ by over half."], "values": {"sites": {"Sn": {"isomer_shift_mm_per_s": 1.91, "quadrupole_splitting_mm_per_s": 0.82, "Vzz_1e21_V_per_m2": -9.84, "asymmetry": 0, "Vzz_axis": "along c"}}}, "structure": {"cell": {"a": 4.363, "c": 10.937}, "sites": [["Sr", "2g", 0, 0.5, 0.262], ["Pd", "1a", 0, 0, 0], ["Pd", "2g", 0, 0.5, 0.6207], ["Sn", "1b", 0.5, 0.5, 0], ["Ge", "1c", 0.5, 0.5, 0.5], ["Ge", "1d", 0, 0, 0.5], ["Ge", "2g", 0, 0.5, 0.8478]], "relaxed_in": "r²SCAN", "starting_structure": "a calculated one from the Alexandria database"}, "ground_state": {"method": "r²SCAN", "program": "dft", "energy_above_hull_meV_per_atom": 40, "magnetic_order": "none"}, "notes_on_the_results": {"notes": ["By Löwdin's projections, Sn's valence shell holds 1.26 s and 2.52 p electrons, of which the p orbital along the axis of Vzz holds 0.88 electrons, and the two across it 0.82 each on average. These counts move charge from anions to cations, so they compare only between sites with like neighbours, and to about 0.03 electron. In our tests an imbalance of under 0.2 electron followed the gradient poorly. In a few test crystals an s electron was worth about +3.6 mm/s of shift, and a p electron −0.4."]}, "run_times": {"this_property": ["r²SCAN single point with electric field gradients, 2 runs (10 atoms): 16 s (968 k-points) and 29 s (1,960 k-points) on 16 vCPUs (AMD EPYC).", "r²SCAN single point (10 atoms, 432 k-points): 54 s on 4 vCPUs (Intel Xeon).", "Together these used 16 vCPU-minutes."]}}